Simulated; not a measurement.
{"formula": "SrMnNiP2", "space_group": "I-4m2", "property": "magnetic ground state among collinear orders", "method": {"name": "r²SCAN", "program": "dft", "known_error": "On metals of V to Ni other than oxides and halides in our tests, it told rightly whether a magnet has a net moment or is an antiferromagnet in 82 of 96, made strong magnets' net moments 14% too large on average, and gave moments to 13 of 22 that have no magnetic order. Its competing phases and elements may have used any of our builds. Put on one zero, their energies agreed within 0.13 meV per atom in nine of ten, but about one magnetic run in fifty ended in another state."}, "notes": ["The moments are spins alone, and a site's is that within a sphere whose radius is about 0.4 of its atom's shortest bond.", "The polarisation is averaged over about 0.1 eV.", "In our tests r²SCAN made most magnetic metals' net moments too large, a few by over half. A weak moment can be several times too large, and even a large one may not be real."], "caution": "Some of these results are doubtful; see the notes after them.", "values": {"magnetic_order": "ferromagnetic", "kind_of_order_is_decided_in_this_method": true, "net_moment_μB_per_formula_unit": 3.0, "magnetisation_T": 0.39, "site_moments_μB": {"Mn": 3.16, "Ni": -0.25, "P": -0.1}, "spin_polarisation_at_fermi_level_percent": 99, "whole_band_gap_of_the_insulating_spin_eV": 0.26, "list_of_orders": [{"order": "parallel spins", "energy_meV_per_magnetic_atom": 0}, {"order": "spins opposed in none of the Mn–Mn pairs at 3.89 Å and half at 6.52 Å", "energy_meV_per_magnetic_atom": 11.9}, {"order": "spins opposed in none of the Mn–Mn pairs at 3.89 Å and all at 6.52 Å", "energy_meV_per_magnetic_atom": 42}, {"order": "spins opposed in half of the Mn–Mn pairs at 3.89 Å and half at 6.52 Å", "energy_meV_per_magnetic_atom": 65}, {"order": "spins opposed in all of the Mn–Mn pairs at 3.89 Å and half at 6.52 Å", "energy_meV_per_magnetic_atom": 87}]}, "structure": {"cell": {"a": 3.894, "c": 11.815}, "sites": [["Sr", "2a", 0, 0, 0], ["Mn", "2c", 0, 0.5, 0.25], ["Ni", "2d", 0, 0.5, 0.75], ["P", "4e", 0, 0, 0.3542]], "relaxed_in": "r²SCAN", "starting_structure": "a calculated one from the Open Quantum Materials Database"}, "ground_state": {"method": "r²SCAN", "program": "dft", "energy_above_hull_meV_per_atom": 38}, "notes_on_the_results": {"notes": ["By their coarse meshes of k-points, the list's energies can be several meV off.", "This is the lowest state found from five collinear starts. The list's distances and energies, per Mn, are from rougher runs with fewer k-points, on the structure relaxed from parallel spins. With the two compared states relaxed and with the full k-points, the best other state of short period (spins opposed in half of the pairs at 3.89 Å and half at 6.52 Å) lies 36 meV per Mn higher. An order that turns over less often, as with two layers up and two down, or unevenly, as with one spin in four, lies closer to parallel spins, at +13.7 meV per Mn with the full k-points, but isn't counted as the best other state.", "The best other state, which lay at +65 meV per Mn in the rougher runs, has relaxed into a structure that differs from the ground state's by a strain of up to 3.2% and shifts of up to 0.03 Å. A start with parallel spins that is relaxed from there reaches no clearly lower form.", "It is a half-metal, with its gap in the minority spin."]}}